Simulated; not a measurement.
{"formula": "CaF2", "space_group": "Fm-3m", "property": "effective masses", "method": {"name": "r²SCAN without spin–orbit coupling or phonons, as the bare bands' conductivity masses, averaged over each edge's carriers at 300 K", "program": "The DFT code and BoltzTraP2 26.3.1", "known_error": "In our tests against HSE06 with spin–orbit coupling, r²SCAN's mean masses were 8% off for the electrons of 12 semiconductors and 13% off for the holes of nine, which were mostly too light."}, "notes": ["The distance to the next band is the least at one k-point, among the states within 0.1 eV of the edge.", "The remaining notes are on the crystal's structure and ground state.", "The gap of a halide in r²SCAN is typically 25 to 35% too narrow, by our tests."], "caution": "The crystal's structure or ground state is in some doubt; see the notes after the results.", "values": {"electron_mass_mₑ": 0.57, "electron_density_of_states_mass_mₑ": 0.57, "effective_density_of_conduction_states_at_300_K_per_cm3": 1.1e+19, "conduction_bottom_at": "Γ", "distance_to_the_next_conduction_band_eV": 1.9, "hole_mass_mₑ": 2.1, "hole_density_of_states_mass_mₑ": 7.5, "effective_density_of_valence_states_at_300_K_per_cm3": 5.1e+20, "valence_top_at": "X", "distance_to_the_next_valence_band_eV": 0.17}, "structure": {"cell": {"a": 5.439}, "sites": [["Ca", "4a", 0, 0, 0], ["F", "8c", 0.25, 0.25, 0.25]], "relaxed_in": "r²SCAN", "starting_structure": "a calculated one from the Open Quantum Materials Database"}, "ground_state": {"method": "r²SCAN", "program": "dft", "energy_above_hull_meV_per_atom": 0, "magnetic_order": "none"}, "notes_on_the_results": {"notes": ["The remaining notes are on the crystal's structure and ground state.", "The crystal's relaxation began in space group Immm with 3 atoms in the primitive cell, and ended within 0.03 Å of the higher symmetry of space group Fm-3m.", "Only estimates put some other structures of this formula higher, so one may still be lower. They rest partly on a stored DFT result in the DFT code's r²SCAN+rVV10, shifted by a fit to the scale of the DFT code's r²SCAN, and partly on a structure that a learned potential relaxed, and DFT didn't."]}, "run_times": {"this_property": ["r²SCAN single point with band energies, 5 runs (3 atoms, 6×6×6 k-mesh): from 5 s to 7 s (both of those: bands at 320 k-points) on 4 vCPUs (AMD EPYC), summing to 32 s.", "BoltzTraP2, band interpolation and Boltzmann transport (3 atoms, 4 bands, 731 irreducible k-points): 14 s on 4 vCPUs (AMD EPYC).", "Together these used 3.1 vCPU-minutes."]}}